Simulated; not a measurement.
{"formula": "Mg2Ge3O8", "space_group": "C2/m", "property": "self-trapping of a carrier as a small polaron", "of": {"carrier": "electron"}, "method": {"name": "r²SCAN supercell at one k-point, searched from several distortions in PBEsol, with the carrier's self-interaction avoided by taking its energy from an orbital of the distorted, neutral cell and its forces from a run with a twentieth of it, and corrected for the cell's size", "program": "VASP 6.6.1, with our DFT code for the permittivities, and pydefect 0.10.1 for the correction", "known_error": "In 34 cases in oxides and halides, of which only three were free holes, it agreed with measurement on whether a carrier traps itself."}, "notes": ["A starting distortion around a single atom was calculated for Ge, and for no other element.", "The remaining notes are on the crystal's structure and ground state.", "The gap in r²SCAN is typically 20 to 30% too narrow, by our tests."], "values": {"trapping_energy_eV": 0.0}, "structure": {"cell": {"a": 9.912, "b": 5.691, "c": 4.882, "beta": 102.67}, "sites": [["Mg", "4i", 0.2874, 0, 0.8953], ["Ge", "2a", 0, 0, 0], ["Ge", "4h", 0, 0.2603, 0.5], ["O", "4i", 0.0999, 0, 0.3728], ["O", "4i", 0.3946, 0, 0.5992], ["O", "8j", 0.1135, 0.2262, 0.8697]], "relaxed_in": "r²SCAN", "starting_structure": "a calculated one from the Alexandria database"}, "ground_state": {"method": "r²SCAN", "program": "our DFT code", "energy_above_hull_meV_per_atom": 37, "magnetic_order": "none"}, "notes_on_the_results": {"notes": ["The supercell has 78 atoms, and its images lie 9.8 Å apart. In that cell, at one mean-value k-point, away from Γ, VASP relaxed three starting distortions with PBEsol, and then with r²SCAN the two lowest that stayed localised. In r²SCAN, at that k-point, the undistorted cell's lowest empty orbital is 53% on O and 42% on Ge, counting only what lies within spheres about the atoms, which would miss much of it if it is s-like. The electron's level is the energy of the lowest empty orbital of the distorted, neutral cell.", "A localised electron is only metastable, and costs 0.27 eV more than a free one at the conduction-band bottom. So the trapping energy is given as 0. Its level lies 1.56 eV below that edge, and the distortion costs 1.83 eV.", "39% of its orbital is on one Ge, with 52% in all on six O nearby. The Ge's 6 bonds to O, of 1.85 to 1.96 Å, lengthen by between 0.06 and 0.26 Å.", "These energies already include pydefect's correction for the cell's small size, mostly for the ions' polarisation beyond it. It lowers the electron's energy by 0.43 eV and deepens its level by 0.84 eV, but those parts depend on the supercell, and only the totals belong to the crystal. The correction uses a high-frequency permittivity of 2.9 to 3.5 by axis, and a static permittivity of 7.5 to 10.8 by axis."]}, "run_times": {"this_property": ["Our DFT code, r²SCAN single point (13 atoms, 64 k-points): 5 s on 4 vCPUs (AMD EPYC 9R45).", "Our DFT code, r²SCAN DFPT Γ-point phonons, permittivity and Born charges with their ground state (13 atoms, 64 k-points, further k-points of its own for the field's response): 82 s on 4 vCPUs (Intel Xeon Platinum 8259CL).", "pydefect, finite-size charge corrections, 5 runs: 2 to 5 s each on 4 vCPUs (AMD EPYC), summing to 16 s."]}}